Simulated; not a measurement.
{"formula": "Sr2Au3Al4Sb", "space_group": "P-4m2", "property": "Mössbauer parameters", "of": {"nucleus": "197Au"}, "method": {"name": "r²SCAN", "program": "dft", "known_error": "Those of linear gold(I) were 11 to 38% too small, and those of square-planar gold(III) up to 1.9 mm/s off, most of all where the measured one is near zero."}, "notes": ["Spin–orbit coupling is left out, which can move the gradients at and beside Au and Sb. In our tests it moved some heavy elements' by next to nothing, and Bi's in Bi₂Se₃ by over half.", "Where the asymmetry is near 1, the signs and Vzz's axis say little.", "The line was fitted to shifts from −1.47 to +2.45 mm/s, so one outside that range may be further off."], "caution": "Some of these results are doubtful; see the notes after them.", "structure": {"cell": {"a": 4.528, "c": 10.797}, "sites": [["Sr", "2g", 0, 0.5, 0.2561], ["Au", "1a", 0, 0, 0], ["Au", "2g", 0, 0.5, 0.6223], ["Al", "1c", 0.5, 0.5, 0.5], ["Al", "1d", 0, 0, 0.5], ["Al", "2g", 0, 0.5, 0.8547], ["Sb", "1b", 0.5, 0.5, 0]], "relaxed_in": "r²SCAN", "starting_structure": "a calculated one from the Alexandria database"}, "values": {"sites": {"Au1": {"isomer_shift_mm_per_s": null, "quadrupole_splitting_mm_per_s": -2.19, "Vzz_1e21_V_per_m2": -20.7, "asymmetry": 0, "Vzz_axis": "along c"}, "Au2": {"isomer_shift_mm_per_s": null, "quadrupole_splitting_mm_per_s": 0.2, "Vzz_1e21_V_per_m2": 1.68, "asymmetry": 0.97, "Vzz_axis": "at right angles to c"}}}, "ground_state": {"method": "r²SCAN", "program": "dft", "energy_above_hull_meV_per_atom": 127, "magnetic_order": "none"}, "notes_on_the_results": {"notes": ["The parameters are for atoms at rest. Velocities are for the γ ray of 77.3 keV. The splitting has the sign of eQVzz, for the ground level's tabulated quadrupole moment Q of +547 mb (Stone, IAEA, INDC(NDS)-0833, 2021). A site's number counts its element's sites in the structure's order.", "At Au1 the isomer shift comes out as +4.28 mm/s.", "At Au2 the isomer shift comes out as +5.30 mm/s.", "At Au2, a coarser mesh of k-points changes the quadrupole splitting by 0.04 mm/s.", "By Löwdin's projections in the DFT code, Au1's d orbitals hold 9.63 electrons, and dxy + dx²−y² − (dxz + dyz)/2 − dz² is +0.01, with z along the axis of Vzz; Au2's d orbitals hold 9.55 electrons, and dxy + dx²−y² − (dxz + dyz)/2 − dz² is 0.00, with z along the axis of Vzz. These counts move charge from anions to cations, so they compare only between sites with like neighbours, and to about 0.03 electron. A positive imbalance makes Vzz more positive, but uneven p orbitals, which aren't counted, often outweigh it.", "The isomer shift is against a source in Pt, from the density at the nucleus by a straight line that is fitted to the measured shifts of 12 sites. It misses those by nearly a fifth of their range, so the shift isn't given as a value."]}, "run_times": {"this_property": ["r²SCAN single point with electric field gradients (10 atoms, 1,800 k-points): 98 s on 4 vCPUs (Intel Xeon).", "r²SCAN single point with electric field gradients on a coarser k-mesh as a check (10 atoms, 784 k-points): 33 s on 4 vCPUs (Intel Xeon).", "r²SCAN single point (10 atoms, 384 k-points): 41 s on 4 vCPUs (Intel Xeon).", "Together these used 11 vCPU-minutes."]}}